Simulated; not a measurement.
{"formula": "Na2HoBiS4", "space_group": "P2/m", "property": "relaxed structure and formation energy", "method": {"name": "r²SCAN", "program": "Our DFT code, and our DFT code for spin–orbit coupling", "known_error": "On compounds of trivalent lanthanides with 4f in the core in our tests, it missed measured volumes by 1.5% and five formation enthalpies by 0.1 eV per atom on average. Its competing phases and elements may have used any of our builds. Put on one zero, their energies agreed within 0.13 meV per atom in nine of ten, but about one magnetic run in fifty ended in another state."}, "notes": ["A learned potential took the relaxation's first steps, and DFT finished it. No distortion of lower symmetry was looked for, except any that an order of spins or orbitals brings, so the crystal may be unstable against one.", "The values with spin–orbit coupling rest on a further run, with no atom moved. All the others leave it out. In our tests on four compounds of Pb, formation energies lay 0.12 eV per atom below measured enthalpies on average without the coupling, and 0.03 below with it.", "The hull is built from a list of measured and predicted phases of these elements, in the same method. Most of those were relaxed by a learned potential and then loosely by DFT, which in a few left the potential's cell as it was.", "A label such as Na1 counts that element's sites, in the structure's order.", "Our list of phases has no other structure of this formula, so none was compared.", "Ho is calculated as trivalent, with its 4f electrons held in the core, so their moment and levels are left out. Its PAW file is pslibrary's, regenerated with an added f projector that was set by agreement with VASP.", "Without spin–orbit coupling, the gap in r²SCAN of a compound of Pb, Bi or Po can be far wider than the real one, as it is in PbTe and Bi₂Te₃.", "With spin–orbit coupling a gap in r²SCAN is usually too narrow, so it needn't be nearer the real one than the gap without."], "values": {"formation_energy_eV_per_atom": -1.511, "energy_above_hull_meV_per_atom": 2, "band_gap_eV": 2.43, "gap_is_direct": false, "least_direct_gap_eV": 2.58, "density_g_per_cm3": 4.92, "volume_Å3_per_atom": 23.15, "magnetic_order_without_4f_moments": "none", "formation_energy_with_spin_orbit_eV_per_atom": -1.464, "band_gap_with_spin_orbit_eV": 1.92, "least_direct_gap_with_spin_orbit_eV": 2.03, "dimensions_of_bonding": 3, "is_polar": false, "nearest_neighbours_Å": {"Ho–S": 2.74, "Bi–S": 2.81, "Na–S": 2.88}, "neighbours": {"Na1": "6 S (4 at 2.88 and 2 at 2.90 Å) [NaS₆ octahedron, angles 85 to 95°]", "Na2": "6 S (4 at 2.95 and 2 at 2.96 Å) [NaS₆ octahedron, angles 85 to 95°]", "Ho": "6 S (2 at 2.74 and 4 at 2.75 Å) [HoS₆ octahedron, angles 87 to 93°]", "Bi": "6 S (2 at 2.81 and 4 at 2.82 Å) [BiS₆ octahedron, angles 86 to 94°]", "S1": "2 Ho at 2.75 Å, 1 Bi at 2.81 Å and 3 Na (1 at 2.90 and 2 at 2.95 Å)", "S2": "1 Ho at 2.74 Å, 2 Bi at 2.82 Å and 3 Na (2 at 2.88 and 1 at 2.96 Å)"}, "shortest_distances_of_other_pairs_Å": {"Na–Na": 3.99, "Ho–Ho": 3.99, "Bi–Bi": 3.99}, "lowest_mixture_of_other_formulas": [{"formula": "NaBiS2", "space_group": "R-3m", "share_of_atoms": 0.5, "formation_energy_eV_per_atom": -0.878, "structure_is_from": "the Materials Project"}, {"formula": "NaHoS2", "space_group": "R-3m", "share_of_atoms": 0.5, "formation_energy_eV_per_atom": -2.147, "structure_is_from": "the Materials Project"}], "energy_above_that_mixture_meV_per_atom": 2}, "structure": {"cell": {"a": 6.963, "b": 3.994, "c": 7.045, "beta": 109.08}, "sites": [["Na", "1a", 0, 0, 0], ["Na", "1e", 0.5, 0.5, 0], ["Ho", "1f", 0, 0.5, 0.5], ["Bi", "1g", 0.5, 0, 0.5], ["S", "2m", 0.2357, 0, 0.7287], ["S", "2n", 0.2462, 0.5, 0.265]], "relaxed_in": "r²SCAN", "before_relaxation": {"source": "a calculated one from the Alexandria database", "space_group": "P2/m", "cell": {"a": 6.996, "b": 4.015, "c": 7.116, "beta": 109.03}, "sites": [["Na", "1a", 0, 0, 0], ["Na", "1e", 0.5, 0.5, 0], ["Ho", "1f", 0, 0.5, 0.5], ["Bi", "1g", 0.5, 0, 0.5], ["S", "2m", 0.2351, 0, 0.7271], ["S", "2n", 0.2464, 0.5, 0.2665]]}}, "notes_on_the_results": {"notes": ["Through its 6 S, Na1 shares edges with 6 Na, 4 Ho and 2 Bi, and corners with 6 Bi. Through its 6 S, Na2 shares edges with 6 Na, 2 Ho and 4 Bi, and corners with 6 Ho. Through its 6 S, Ho shares edges with 6 Na, 2 Ho and 4 Bi, and corners with 6 Na. Through its 6 S, Bi shares edges with 6 Na, 4 Ho and 2 Bi, and corners with 6 Na.", "The formation energy is relative to bcc Na, hcp Ho (with weak ferromagnetic 5d moments in r²SCAN; another order or stacking of that metal may lie slightly lower), rhombohedral Bi and orthorhombic S₈.", "Formation energies here have false steps from one lanthanide to the next. The energy above the hull mostly cancels these steps. These calculations overstate the lanthanides' contraction. In our r²SCAN tests against measured cells, insulators' volumes were typically 2% too large with Pr or Nd and 1 to 2% too small with Dy to Tm, against 0.5% too large with Y, La or Lu.", "No moments survive from a start with parallel spins.", "The band gap is indirect, from the zone-boundary point k = (0, 0.5, 0) to the zone-boundary point k = (0, 0, 0.5). The least direct gap lies at the zone-boundary point k = (0.5, 0, 0). Here k is in the reciprocal axes of the conventional cell.", "The earlier builds can't add it with PAW files that hold 4f electrons in the core. The two runs' gaps are 1.92 eV with the coupling and 2.43 eV without it, and the gap that is given adds that change to the ground state's own."]}, "run_times": {"relaxation_and_ground_state": ["The learned potential PET-OMat, first guess at the structure, which DFT may not use (8 atoms): 8 s on 4 vCPUs (Intel Xeon).", "Our DFT code, r²SCAN single point, 2 runs (8 atoms): 17 s (224 k-points) and 19 s (54 k-points, spin-polarised) on 4 vCPUs (Intel Xeon).", "Our DFT code, r²SCAN relaxation (8 atoms, 54 k-points, 6 steps): 25 s on 4 vCPUs (Intel Xeon).", "Our DFT code, r²SCAN single point with band energies, 2 runs (8 atoms, 54 k-points): 13 s (bands at 55 k-points) and 23 s (bands at 125 k-points) on 4 vCPUs (Intel Xeon).", "Our DFT code, r²SCAN single point with band energies (8 atoms, 32 k-points, bands at 12 k-points): 8 s on 4 vCPUs (Intel Xeon).", "Our DFT code, r²SCAN+SOC single point with band energies (8 atoms, 32 k-points, bands at 12 k-points, with a search for the band edges over many further k-points): 50 s on 4 vCPUs (Intel Xeon).", "Together these used 11 vCPU-minutes."]}}